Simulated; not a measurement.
{"formula": "Sc11Ag4Al9", "space_group": "Cmmm", "property": "relaxed structure and formation energy", "method": {"name": "r²SCAN", "program": "dft", "known_error": "On alloys and other crystals with few anions or none in our tests, it missed measured formation enthalpies by 0.05 eV per atom and volumes by 1.5% on average. Its competing phases and elements may have used any of our builds. Put on one zero, their energies agreed within 0.13 meV per atom in nine of ten, but about one magnetic run in fifty ended in another state."}, "notes": ["The hull is built from a list of measured and predicted phases of these elements, in the same method. Most of those were relaxed by a learned potential and then loosely by DFT, which in a few left the potential's cell as it was.", "In our tests the cohesive energies of 22 transition metals missed by 0.4 eV per atom on average, and a compound carries its elements' errors in proportion.", "The states at the Fermi level are averaged over about 0.1 eV.", "A label such as Sc1 counts that element's sites, in the structure's order.", "The formation energy is relative to hcp Sc (ferromagnetic in r²SCAN, unlike the real metal; the moments lower that metal by about 40 meV per Sc atom), fcc Ag and fcc Al.", "Our list of phases has no other structure of this formula, so none was compared."], "values": {"formation_energy_eV_per_atom": -0.4, "energy_above_hull_meV_per_atom": 32, "cohesive_energy_eV_per_atom": 4.07, "band_gap_eV": 0.0, "states_at_fermi_level_per_eV_per_atom": 0.55, "unenhanced_sommerfeld_coefficient_mJ_per_K2_per_mol_of_atoms": 1.31, "density_g_per_cm3": 4.16, "volume_Å3_per_atom": 19.43, "magnetic_order": "none", "dimensions_of_bonding": 3, "is_polar": false, "nearest_neighbours_Å": {"Sc–Ag": 2.77, "Al–Al": 2.83, "Ag–Al": 2.89, "Sc–Al": 2.93}, "neighbours": {"Sc1": "8 Al at 2.93 Å and 4 Sc (2 at 3.29 and 2 at 3.34 Å) [cuboctahedron]", "Sc2 and Sc4": "4 Ag at 2.77 to 2.78 Å, 6 Al at 2.98 to 3.34 Å and 2 Sc at 3.34 Å", "Sc3": "8 Al (4 at 3.03 and 4 at 3.10 Å) and 5 Sc (2 at 3.18, 1 at 3.29 and 2 at 3.34 Å)", "Sc5": "2 Ag at 2.78 Å, 6 Al (4 at 2.99 and 2 at 3.05 Å) and 4 Sc (1 at 3.03, 1 at 3.18 and 2 at 3.34 Å)", "Ag": "6 Sc (2 at 2.77 and 4 at 2.78 Å) and 3 Al (2 at 2.89 and 1 at 2.92 Å)", "Al1": "4 Ag at 2.92 Å, 8 Sc (4 at 3.29 and 4 at 3.34 Å) and 2 Al at 3.34 Å", "Al2 and Al3": "1 Al at 2.83 to 3.00 Å, 1 Ag at 2.89 Å and 8 Sc at 2.93 to 3.10 Å"}, "shortest_distances_of_other_pairs_Å": {"Ag–Ag": 3.34}, "lowest_mixture_of_other_formulas": [{"formula": "ScAl", "space_group": "Pbam", "share_of_atoms": 0.75, "formation_energy_eV_per_atom": -0.479, "structure_is_from": "OQMD"}, {"formula": "ScAg2", "space_group": "I4/mmm", "share_of_atoms": 0.25, "formation_energy_eV_per_atom": -0.292, "structure_is_from": "the Materials Project"}], "energy_above_that_mixture_meV_per_atom": 32}, "structure": {"cell": {"a": 13.603, "b": 20.497, "c": 3.345}, "sites": [["Sc", "2a", 0, 0, 0], ["Sc", "4g", 0.2872, 0, 0], ["Sc", "4i", 0, 0.1607, 0], ["Sc", "4i", 0, 0.3615, 0], ["Sc", "8p", 0.2322, 0.177, 0], ["Ag", "8q", 0.153, 0.3999, 0.5], ["Al", "2c", 0.5, 0, 0.5], ["Al", "8q", 0.1042, 0.2627, 0.5], ["Al", "8q", 0.1388, 0.0731, 0.5]], "relaxed_in": "r²SCAN", "before_relaxation": {"source": "a calculated one from the Alexandria database", "space_group": "Cmmm", "cell": {"a": 13.647, "b": 20.513, "c": 3.361}, "sites": [["Sc", "2a", 0, 0, 0], ["Sc", "4g", 0.2712, 0, 0], ["Sc", "4i", 0, 0.162, 0], ["Sc", "4i", 0, 0.3554, 0], ["Sc", "8p", 0.234, 0.1761, 0], ["Ag", "8q", 0.1508, 0.4028, 0.5], ["Al", "2c", 0.5, 0, 0.5], ["Al", "8q", 0.1067, 0.2611, 0.5], ["Al", "8q", 0.1336, 0.0768, 0.5]]}}, "notes_on_the_results": {"notes": ["DFT reaches this structure both by itself and after a learned potential has taken the relaxation's first steps. No distortion of lower symmetry was looked for, except any that an order of spins or orbitals brings, so the crystal may be unstable against one.", "No lower state came from starting with parallel or opposed spins."]}, "run_times": {"relaxation_and_ground_state": ["The learned potential PET-MAD, first guess at the structure, which DFT may not use (24 atoms): 14 s on 4 vCPUs (AMD EPYC).", "r²SCAN single point, 2 runs (24 atoms, 24 k-points, spin-polarised): 42 to 46 s each on 4 vCPUs (Intel Xeon).", "r²SCAN single point, 12 runs: from 10 s (24 atoms, 192 k-points) to 1.9 min (48 atoms, 48 k-points, spin-polarised, light settings) on 16 vCPUs, summing to 8.4 min.", "r²SCAN relaxation, 3 runs (24 atoms, 5 steps): from 12 s (40 k-points) to 26 s (99 k-points) on 16 vCPUs, summing to 52 s.", "r²SCAN single point with band energies (24 atoms, 108 k-points, bands at 111 k-points): 41 s on 16 vCPUs (Intel Xeon).", "Together these used 2.8 vCPU-hours."]}}